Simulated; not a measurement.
{"formula": "RbInP2Se7", "space_group": "C2", "property": "orbital make-up of the electronic states", "method": {"name": "r²SCAN+rVV10, with Löwdin's projections of the states", "program": "our DFT code", "known_error": "In our tests on 61 crystals, our DFT code and VASP agreed within 0.05 eV on a centre and 1 point on a share nine times in ten, but another choice of orbitals often changes a share by 10 to 60% of itself, and typically moves a centre by 0.1 eV, or by 0.3 for an early metal's d and 0.7 for a metal's p."}, "notes": ["Our DFT code projects the states on free atoms' orbitals, made orthogonal by Löwdin's method, and our own script averages over energy, so counts and shares are approximate.", "A shell's centre is the mean energy of the middle 80% of its filled states, over all its element's atoms, and its marks are the means around their 10% and 90% points. Its count includes its share of the bonds, so a formally empty shell has one too.", "Energies are from the valence-band top, and states are counted down to −17 eV. A shell may have gaps between its marks, so its centre is a mean and needn't be a level. Weight in a distant band can pull a mark far out, and the centre too.", "The shares of the highest filled and the lowest empty state are means over any states that are degenerate with them. Those within 0.3 eV can differ, since a flatter band nearby can outweigh that state.", "The rest of the states lies in shells that aren't named, such as most elements' outer s, or in no orbital, as between the atoms. Most metals' empty p shells aren't projected on, so their neighbours' counts and shares take in part of that weight.", "These states are calculated without spin–orbit coupling, which would split In 5p, Rb 4p and Se 4p.", "The remaining notes are on the crystal's structure and ground state.", "The gap in r²SCAN+rVV10 is typically 20 to 30% too narrow, by our tests."], "values": {"filled_shells": {"Rb 4p": {"electrons_per_atom": 6.0, "centre_eV": -10.64, "lower_mark_eV": -10.7, "upper_mark_eV": -10.6}, "In 5s": {"electrons_per_atom": 1.0, "centre_eV": -5.83, "lower_mark_eV": -11.9, "upper_mark_eV": -3.7}, "In 5p": {"electrons_per_atom": 1.6, "centre_eV": null, "lower_mark_eV": null, "upper_mark_eV": -1.7}, "P 3p": {"electrons_per_atom": 3.0, "centre_eV": null, "lower_mark_eV": null, "upper_mark_eV": -3.6}, "Se 4p": {"electrons_per_atom": 4.4, "centre_eV": -2.31, "lower_mark_eV": -6.0, "upper_mark_eV": -0.5}}, "shares_within_0.3_eV_of_the_valence_band_top_percent": {"Se 4p": 96, "P 3p": 1, "In 5p": 1, "the rest": 3}, "shares_within_0.3_eV_of_the_conduction_band_bottom_percent": {"Se 4p": 52, "In 5s": 16, "P 3p": 8, "In 5p": 1, "the rest": 23}, "shares_of_the_highest_filled_state_percent": {"Se 4p": 98, "the rest": 2}, "shares_of_the_lowest_empty_state_percent": {"Se 4p": 55, "In 5s": 14, "P 3p": 4, "the rest": 27}}, "structure": {"cell": {"a": 9.275, "b": 10.407, "c": 6.829, "beta": 101.33}, "sites": [["Rb", "2a", 0, 0, 0], ["In", "2b", 0, 0.5018, 0.5], ["P", "4c", 0.204, 0.1616, 0.5865], ["Se", "2b", 0, 0.031, 0.5], ["Se", "4c", 0.1563, 0.5347, 0.2023], ["Se", "4c", 0.1558, 0.3284, 0.7578], ["Se", "4c", 0.1998, 0.6925, 0.676]], "relaxed_in": "r²SCAN+rVV10", "starting_structure": "a calculated one from the Alexandria database"}, "ground_state": {"method": "r²SCAN+rVV10", "program": "our DFT code", "energy_above_hull_meV_per_atom": 30, "magnetic_order": "none"}, "notes_on_the_results": {"notes": ["Part of In 5p lies far down, among the s bands, which pull its lower mark down to −14.0 eV, and can pull its centre too, which comes out at −5.72 eV, so neither is given as a value.", "Part of P 3p lies far down, among the s bands, which pull its lower mark down to −13.1 eV, and can pull its centre too, which comes out at −6.61 eV, so neither is given as a value.", "The highest energy at which Rb 4p holds most of the states is −10.53 eV, and the next band begins 0.95 eV above that."]}, "run_times": {"this_property": ["Our DFT code, r²SCAN+rVV10 single point with density of states (11 atoms, 4×4×4 k-mesh, 576-point k-mesh for the density of states): 64 s on 16 vCPUs (Intel Xeon)."]}}